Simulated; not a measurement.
{"conductor": "Mo (bcc)", "space_group": "Im-3m (229)", "shape": "a free-standing (111) film", "atoms_in_the_bare_cut's_repeat": "Mo13", "cover_on_the_upper_face": "N", "nominal_thickness_nm_at_r²SCAN's_lattice": 1.18, "series": ["The (111) films of Mo (bcc), with N on the upper face", "Covers on the 1.18 nm (111) film of Mo (bcc)"], "about": "The ballistic conductance counts the channels that are open along the current, with the atoms at rest. It's the most that this perfect periodic structure could pass, with ideal contacts, and isn't a resistivity: a real line conducts far less once it's longer than a mean free path, and roughness can scatter its surface's states most.", "method": "Plane-wave PAW DFT in VASP, in r²SCAN, PBEsol and RPBE, at 450 eV, with the datasets N and Mo_pv, about 13 Å of vacuum and no dipole correction. The structure is r²SCAN's, and in PBEsol and RPBE it's scaled evenly to that method's own bulk volume, without being relaxed again. The self-consistent run, which gives the work function, has a Gaussian smearing of 0.06 eV, and k-points that span 60 Å or more. In its fixed potential we took the bands and their slopes at 133 k-points in r²SCAN. Our own script then continued each level linearly across its cell of that mesh, found the chemical potential at 300 K, and averaged the number of open channels over the electrons' energies. The bulk's values are calculated likewise, along the same direction. The nominal thickness is that of a layer that holds the conductor's atoms at the bulk's mean volume for an atom. The adsorption energy is over the bare film and half of a molecule of N2, at 0 K and with no zero-point energy, so a negative one binds. 1 fΩ m² is 10⁻¹⁵ Ω m², and one quantum is 77.5 µS.", "structure_found_by": "It's a flat cut through the crystal. It keeps r²SCAN's bulk lattice along its plane, in the shortest repeat. PBEsol relaxed all its atoms, both as cut and from a shaken start with no symmetry. The shaken one ended no lower, to within 6 meV, so r²SCAN then relaxed the other. Longer repeats and other packings weren't searched, so it needn't be the lowest form, and a real film might reconstruct or break up. One N atom in each repeat was then set on the upper face at 6 places in turn, and the whole film was shaken and relaxed in PBEsol. Those ended up to 2.38 eV apart, and r²SCAN relaxed the lowest, in any symmetry that it nearly had and that cost it no energy. Other coverages, other orders and starts beneath the face weren't tried. The cover has one atom in each repeat of the bare film, or 5.8 per nm². It's perfectly ordered, so it changes the bands but scatters nothing. Its atoms lie 4.5 Å apart, in rows that are 3.9 Å apart and run at 0° to [10-1] and 90° to [1-21]. r²SCAN's relaxation has 0.1 eV of smearing, and k-points that span 40 Å or more. With those it also tried a start with parallel moments and one with mixed signs. No moment of 0.1 μB stayed that lowers the cell by 3 meV, so the final runs start with no spin.", "tests": "Our sums gave free electrons' exact conductance within 1% in one, two and three dimensions, but they can miscount at a node or a small gap, usually upwards, unless the mesh there is very fine. Several metals' bulk conductances are within about 1% of those that a second code, our DFT code, gave by another method, and CoSi's and CuAl2's within 3%. A finer mesh moved most tested bulks' by at most about 1%. In seven films, of Cu, Ru, Mo, NiAl, MoP, CoSi and NbAs, a cutoff of 600 eV, 5 Å more vacuum, denser k-points or a finer mesh for the bands moved r²SCAN's conductance by at most 1.1%, its excess energy by 0.4% and its work function by 0.03 eV (0.7%). ", "lab_check": "The conductance hasn't been checked against measurements. The work functions missed our check, on 24 clean faces of ten elements, in films of 1.5 nm or more, against Derry, Kern and Worth's recommended values (as arXiv:1902.07811 quotes them). On average r²SCAN's were 0.28 eV (5.9%) off, PBEsol's 0.20 eV (4.2%) and RPBE's 0.41 eV (8.7%), mostly too low, where our mark was 5%. Their changes between faces were 38 to 43% off, against a mark of 35%, though about 89% had the right sign.", "results": {"r²SCAN": {"ballistic_conductance_along": {"[10-1]": {"in_quanta_of_2e2_over_h_per_nm_of_width": 6.53, "per_area_of_the_cross_section_per_fOhm_m2": 0.427, "the_bulk's_per_fOhm_m2": 1.15, "over_the_bulk's": 0.371, "over_the_bare_film's": 0.9, "quanta_with_the_chemical_potential_shifted_by_eV": {"-0.2": 8.22, "-0.1": 7.51, "+0.1": 5.25, "+0.2": 5.05}, "conductivity_over_the_bulk's_if_all_states_had_one_lifetime": 0.107}, "[1-21]": {"in_quanta_of_2e2_over_h_per_nm_of_width": 6.64, "per_area_of_the_cross_section_per_fOhm_m2": 0.435, "the_bulk's_per_fOhm_m2": 1.19, "over_the_bulk's": 0.365, "over_the_bare_film's": 0.92, "quanta_with_the_chemical_potential_shifted_by_eV": {"-0.2": 8.46, "-0.1": 7.94, "+0.1": 5.66, "+0.2": 5.65}, "conductivity_over_the_bulk's_if_all_states_had_one_lifetime": 0.115}}, "density_of_states_at_the_chemical_potential_per_eV_and_atom_of_the_conductor": 0.748, "the_bulk's_density_of_states": 0.543, "mean_of_the_two_faces'_work_functions_eV": 3.98, "adsorption_energy_eV_per_atom": -1.64}, "PBEsol": {"lengths_scaled_by": 0.992, "ballistic_conductance_along": {"[10-1]": {"in_quanta_of_2e2_over_h_per_nm_of_width": 7.13, "per_area_of_the_cross_section_per_fOhm_m2": 0.471, "the_bulk's_per_fOhm_m2": 1.23, "over_the_bulk's": 0.381, "over_the_bare_film's": 0.925, "quanta_with_the_chemical_potential_shifted_by_eV": {"-0.2": 8.35, "-0.1": 8.38, "+0.1": 5.41, "+0.2": 5.38}, "conductivity_over_the_bulk's_if_all_states_had_one_lifetime": 0.113}, "[1-21]": {"in_quanta_of_2e2_over_h_per_nm_of_width": 7.15, "per_area_of_the_cross_section_per_fOhm_m2": 0.472, "the_bulk's_per_fOhm_m2": 1.28, "over_the_bulk's": 0.369, "over_the_bare_film's": 0.931, "quanta_with_the_chemical_potential_shifted_by_eV": {"-0.2": 8.61, "-0.1": 8.66, "+0.1": 5.81, "+0.2": 6.0}, "conductivity_over_the_bulk's_if_all_states_had_one_lifetime": 0.119}}, "density_of_states_at_the_chemical_potential_per_eV_and_atom_of_the_conductor": 0.798, "the_bulk's_density_of_states": 0.584, "mean_of_the_two_faces'_work_functions_eV": 4.09, "adsorption_energy_eV_per_atom": -1.78}, "RPBE": {"lengths_scaled_by": 1.0062, "ballistic_conductance_along": {"[10-1]": {"in_quanta_of_2e2_over_h_per_nm_of_width": 6.51, "per_area_of_the_cross_section_per_fOhm_m2": 0.424, "the_bulk's_per_fOhm_m2": 1.17, "over_the_bulk's": 0.363, "over_the_bare_film's": 0.839, "quanta_with_the_chemical_potential_shifted_by_eV": {"-0.2": 8.06, "-0.1": 8.2, "+0.1": 5.29, "+0.2": 5.29}, "conductivity_over_the_bulk's_if_all_states_had_one_lifetime": 0.103}, "[1-21]": {"in_quanta_of_2e2_over_h_per_nm_of_width": 6.61, "per_area_of_the_cross_section_per_fOhm_m2": 0.43, "the_bulk's_per_fOhm_m2": 1.21, "over_the_bulk's": 0.355, "over_the_bare_film's": 0.86, "quanta_with_the_chemical_potential_shifted_by_eV": {"-0.2": 8.06, "-0.1": 8.61, "+0.1": 5.42, "+0.2": 5.67}, "conductivity_over_the_bulk's_if_all_states_had_one_lifetime": 0.113}}, "density_of_states_at_the_chemical_potential_per_eV_and_atom_of_the_conductor": 0.845, "the_bulk's_density_of_states": 0.602, "mean_of_the_two_faces'_work_functions_eV": 3.85, "adsorption_energy_eV_per_atom": -1.19}}, "agreement_on_the_conductance_per_area": {"[10-1]": {"range_across_methods_as_percent_of_their_mean": 11, "it_is": "below the bulk's in every method"}, "[1-21]": {"range_across_methods_as_percent_of_their_mean": 9, "it_is": "below the bulk's in every method"}}, "inside_the_film": {"about": "In r²SCAN. The shares of the conductance along [10-1] weigh each state by its projections on the atoms' spheres, which favour d orbitals.", "layers": 13, "spacings_of_the_top_layers_in_the_bulk_and_here_A": [[0.91, 0.893], [0.911, 0.733], [0.911, 0.952]], "the_cover": {"atoms_per_nm2": 5.8, "height_over_the_conductor's_highest_atom_A": 0.24, "bonds_within_1.25_times_its_shortest_A": {"Mo": [1.96, 2.16, 2.25, 2.25]}, "percent_of_the_conductance": 1.3}, "percent_of_the_conductance_by_layer_from_the_top": [["Mo", 12.0], ["Mo", 9.4], ["Mo", 9.0], ["Mo", 7.5], ["Mo", 5.4], ["Mo", 6.5], ["Mo", 5.3], ["Mo", 6.9], ["Mo", 4.9], ["Mo", 5.9], ["Mo", 9.6], ["Mo", 6.3], ["Mo", 9.7]]}, "structure_in_r²SCAN": {"repeat_A": [[4.4605, 0.0, 0.0], [2.2303, 3.8629, 0.0]], "currents'_directions": {"[10-1]": [1.0, 0.0, 0.0], "[1-21]": [0.0, -1.0, 0.0]}, "atoms_A": [["Mo", 0.091, -0.067, 7.79], ["Mo", 4.547, 2.511, 8.519], ["Mo", 2.32, 1.221, 9.24], ["Mo", 0.085, -0.063, 10.251], ["Mo", 4.542, 2.514, 11.138], ["Mo", 2.315, 1.225, 12.075], ["Mo", 0.075, -0.058, 13.001], ["Mo", 4.539, 2.516, 13.928], ["Mo", 2.293, 1.237, 14.827], ["Mo", 0.084, -0.063, 15.766], ["Mo", 4.485, 2.547, 16.718], ["Mo", 2.347, 1.206, 17.451], ["Mo", -0.065, 0.023, 18.344], ["N", 0.967, 2.003, 18.586]]}, "run_times": ["r²SCAN relaxation of a bulk crystal, in VASP, 2 runs (1 atoms): 13 to 24 s each on 16 vCPUs (AMD EPYC).", "r²SCAN bands of a bulk crystal, in VASP (1 atoms): 185 s on 16 vCPUs (AMD EPYC).", "PBEsol relaxation of a bulk crystal, in VASP, 2 runs (1 atoms): 6 to 12 s each on 16 vCPUs (AMD EPYC).", "PBEsol bands of a bulk crystal, in VASP (1 atoms): 104 s on 16 vCPUs (AMD EPYC).", "RPBE relaxation of a bulk crystal, in VASP, 2 runs (1 atoms): 9 to 10 s each on 16 vCPUs (AMD EPYC).", "RPBE bands of a bulk crystal, in VASP (1 atoms): 79 s on 16 vCPUs (AMD EPYC).", "PBEsol relaxation of a film, in VASP, 9 runs (13 to 14 atoms): 179 to 4,380 s each on 16 vCPUs (AMD EPYC, Intel Xeon).", "r²SCAN relaxation of a film, in VASP, 2 runs (13 to 14 atoms): 851 to 3,082 s each on 16 vCPUs (AMD EPYC).", "r²SCAN single point of a film, in VASP, 5 runs (13 to 14 atoms): 253 to 2,178 s each on 16 vCPUs (AMD EPYC, Intel Xeon).", "r²SCAN bands of a film, in VASP, 2 runs (13 to 14 atoms): 1,130 to 2,537 s each on 16 vCPUs (AMD EPYC, Intel Xeon).", "r²SCAN single point of a bulk crystal, in VASP (1 atoms): 40 s on 16 vCPUs (AMD EPYC).", "PBEsol bands of a film, in VASP, 2 runs (13 to 14 atoms): 521 to 1,473 s each on 16 vCPUs (AMD EPYC).", "PBEsol single point of a bulk crystal, in VASP (1 atoms): 35 s on 16 vCPUs (AMD EPYC).", "RPBE bands of a film, in VASP, 2 runs (13 to 14 atoms): 636 to 1,057 s each on 16 vCPUs (Intel Xeon).", "RPBE single point of a bulk crystal, in VASP (1 atoms): 20 s on 16 vCPUs (AMD EPYC).", "PBEsol relaxation of a film, in VASP, which ended unfinished (14 atoms): 3,209 s on 16 vCPUs (Intel Xeon).", "r²SCAN relaxation of a molecule, in VASP, 2 runs (2 atoms): 21 to 35 s each on 16 vCPUs (AMD EPYC).", "r²SCAN single point of a molecule, in VASP (2 atoms): 20 s on 16 vCPUs (AMD EPYC).", "PBEsol single point of a film, in VASP (13 atoms): 216 s on 16 vCPUs (AMD EPYC).", "PBEsol relaxation of a molecule, in VASP, 2 runs (2 atoms): 8 to 25 s each on 16 vCPUs (AMD EPYC, Intel Xeon).", "PBEsol single point of a molecule, in VASP (2 atoms): 11 s on 16 vCPUs (AMD EPYC).", "RPBE single point of a film, in VASP (13 atoms): 142 s on 16 vCPUs (AMD EPYC).", "RPBE relaxation of a molecule, in VASP, 2 runs (2 atoms): 7 to 18 s each on 16 vCPUs (AMD EPYC, Intel Xeon).", "RPBE single point of a molecule, in VASP (2 atoms): 19 s on 16 vCPUs (AMD EPYC)."]}